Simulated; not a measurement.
{"formula": "Sc4Ru3Au", "space_group": "P4/mmm", "property": "electric field gradients and quadrupole couplings", "method": {"name": "r²SCAN", "program": "dft", "known_error": "These runs use's own PAW data, which differ from the ground state's."}, "notes": ["The gradients are for atoms at rest. Vzz is the tensor's principal value of largest size. A coupling is the size of eQVzz/h, for the isotope's tabulated quadrupole moment Q (Stone, IAEA, INDC(NDS)-0833, 2021). A site's number counts its element's sites in the structure's order.", "Spin–orbit coupling is left out, which can move the gradients at and beside Au. In our tests it moved some heavy elements' by next to nothing, and Bi's in Bi₂Se₃ by over half."], "caution": "Some of these results are doubtful; see the notes after them.", "structure": {"cell": {"a": 4.557, "c": 6.512}, "sites": [["Sc", "4i", 0, 0.5, 0.2387], ["Ru", "1a", 0, 0, 0], ["Ru", "1b", 0, 0, 0.5], ["Ru", "1c", 0.5, 0.5, 0], ["Au", "1d", 0.5, 0.5, 0.5]], "relaxed_in": "r²SCAN", "starting_structure": "a calculated one from the Alexandria database"}, "values": {"sites": {"Sc": {"Vzz_1e21_V_per_m2": 0.76, "asymmetry": 0.86, "isotope": "45Sc", "quadrupole_coupling_size_MHz": 4.04, "highest_NQR_line_MHz": 0.797}, "Ru1": {"Vzz_1e21_V_per_m2": null}, "Ru2": {"Vzz_1e21_V_per_m2": -7.56, "asymmetry": 0.0, "isotope": "101Ru", "quadrupole_coupling_size_MHz": 84.1, "highest_NQR_line_MHz": 25.2}, "Ru3": {"Vzz_1e21_V_per_m2": 9.57, "asymmetry": 0.0, "isotope": "101Ru", "quadrupole_coupling_size_MHz": 106, "highest_NQR_line_MHz": 31.9}, "Au": {"Vzz_1e21_V_per_m2": 5.33, "asymmetry": 0.0, "Vzz_axis": "along c", "isotope": "197Au", "quadrupole_coupling_size_MHz": 70.4, "highest_NQR_line_MHz": 35.2}}}, "ground_state": {"method": "r²SCAN", "program": "dft", "energy_above_hull_meV_per_atom": 14, "magnetic_order": "none"}, "notes_on_the_results": {"notes": ["In 10²¹ V/m², Vzz comes out as −0.11 (asymmetry 0.00) at Ru1. That isn't given as a value, since it changes much with the k-points.", "By Löwdin's projections in the DFT code, Au's d orbitals hold 9.55 electrons, and dxy + dx²−y² − (dxz + dyz)/2 − dz² is 0.00, with z along the axis of Vzz. These counts move charge from anions to cations, so they compare only between sites with like neighbours, and to about 0.03 electron. A positive imbalance makes Vzz more positive, but uneven p orbitals, which aren't counted, often outweigh it.", "The gradient at Au is less sure than the known error says. Those of linear gold(I) were 11 to 38% too small, and those of square-planar gold(III) up to 1.9 mm/s off, most of all where the measured one is near zero.", "At Sc, Ru2 and Ru3, a coarser mesh of k-points may change the gradient by up to a quarter, or by 0.04 × 10²¹ V/m² where it is small.", "Where the asymmetry is near 1, Vzz's sign and axis say little."]}, "run_times": {"this_property": ["r²SCAN single point with electric field gradients (8 atoms, 2,916 k-points): 2.4 min on 4 vCPUs (Intel Xeon).", "r²SCAN single point with electric field gradients on a coarser k-mesh as a check (8 atoms, 1,372 k-points): 64 s on 4 vCPUs (Intel Xeon).", "r²SCAN single point (8 atoms, 640 k-points): 20 s on 4 vCPUs (AMD EPYC).", "Together these used 15 vCPU-minutes."]}}